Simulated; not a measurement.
{"formula": "Mg3Pd2Zn9", "space_group": "Immm", "property": "electric field gradients and quadrupole couplings", "method": {"name": "r²SCAN", "program": "dft", "known_error": "In our tests on 74 crystals, 83 quadrupole couplings of various elements lay typically 10% from the measured ones, and within 25% four times in five, though small ones can be far off."}, "notes": ["The gradients are for atoms at rest. Vzz is the tensor's principal value of largest size. A coupling is the size of eQVzz/h, for the isotope's tabulated quadrupole moment Q (Stone, IAEA, INDC(NDS)-0833, 2021). A site's number counts its element's sites in the structure's order."], "caution": "Some of these results are doubtful; see the notes after them.", "structure": {"cell": {"a": 4.265, "b": 8.562, "c": 12.384}, "sites": [["Mg", "2a", 0, 0, 0], ["Mg", "4i", 0, 0, 0.3066], ["Pd", "4h", 0, 0.1819, 0.5], ["Zn", "2d", 0.5, 0, 0.5], ["Zn", "8l", 0, 0.2697, 0.1235], ["Zn", "8l", 0, 0.3553, 0.3239]], "relaxed_in": "r²SCAN", "starting_structure": "a calculated one from the Alexandria database"}, "values": {"sites": {"Mg1": {"Vzz_1e21_V_per_m2": 0.96, "asymmetry": 0.57, "isotope": "25Mg", "quadrupole_coupling_size_MHz": 4.63, "highest_NQR_line_MHz": 1.31}, "Mg2": {"Vzz_1e21_V_per_m2": -0.57, "asymmetry": 0.35, "isotope": "25Mg", "quadrupole_coupling_size_MHz": 2.75, "highest_NQR_line_MHz": 0.805}, "Pd": {"Vzz_1e21_V_per_m2": null}, "Zn1": {"Vzz_1e21_V_per_m2": 6.42, "asymmetry": 0.35, "Vzz_axis": "along c", "isotope": "67Zn", "quadrupole_coupling_size_MHz": 18.9, "highest_NQR_line_MHz": 5.55}, "Zn2": {"Vzz_1e21_V_per_m2": 5.49, "asymmetry": 0.71, "Vzz_axis": "at 71° to its shortest bond (to Zn)", "isotope": "67Zn", "quadrupole_coupling_size_MHz": 16.2, "highest_NQR_line_MHz": 4.5}, "Zn3": {"Vzz_1e21_V_per_m2": -3.38, "asymmetry": 0.7, "Vzz_axis": "towards a neighbouring Pd", "isotope": "67Zn", "quadrupole_coupling_size_MHz": 9.98, "highest_NQR_line_MHz": 2.77}}}, "ground_state": {"method": "r²SCAN", "program": "dft", "energy_above_hull_meV_per_atom": 116, "magnetic_order": "none"}, "notes_on_the_results": {"notes": ["In 10²¹ V/m², Vzz comes out as −1.83 (asymmetry 0.91) at Pd. That isn't given as a value, since it changes much with the k-points.", "At Mg1 and Mg2, a coarser mesh of k-points may change the gradient by up to a quarter, or by 0.04 × 10²¹ V/m² where it is small.", "Where the asymmetry is near 1, Vzz's sign and axis say little.", "The remaining notes are on the crystal's structure and ground state.", "Started from a learned potential's guess instead, DFT relaxes the crystal into another form, with space group Immm and 15.78 Å³ per atom, which is 31 meV per atom lower, and which the energy above the hull doesn't count."]}, "run_times": {"this_property": ["r²SCAN single point with electric field gradients, 2 runs (14 atoms): 7 s (400 k-points) and 26 s (864 k-points) on 16 vCPUs."]}}